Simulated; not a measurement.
{"formula": "InGaN2", "space_group": "I-42d", "property": "point defect", "of": {"defect": "interstitial H"}, "method": {"name": "DD-RSH-CAM supercell at one k-point, with the atoms held where r²SCAN left them after a search in PBEsol, and corrected for its size", "program": "VASP 6.6.1, with our DFT code for the band gap and the permittivities, and pydefect 0.10.1 for the correction", "known_error": "Hydrogen's levels were 0.13 eV from measured ones on average in eight semiconductors."}, "notes": ["Charges from +1 to −1 were calculated, in a supercell of 64 atoms whose images lie 9.5 Å apart. There, at one mean-value k-point, away from Γ, VASP relaxed ten defect structures with PBEsol, and then, with r²SCAN, the best at each charge that the defect held. A relaxation stops, often at its first step in the second functional, once it is predicted to gain under 4 meV more in the first or 8 meV in the second, and that gain is counted. One that runs out of steps may have up to 50 meV left. The size correction (after Kumagai and Oba) uses a static permittivity of 12.0 to 12.3 by axis.", "Only its likeliest places were calculated, so a lower one may have been missed. Only the nearest neighbours are listed, so longer bonds may be left out.", "A shallow level's depth isn't the hybrid's own, since the model takes its mass and permittivity from the study in r²SCAN."], "caution": "Some of these results are doubtful; see the notes after them.", "structure": {"cell": {"a": 4.771, "c": 9.364}, "sites": [["In", "4a", 0, 0, 0], ["Ga", "4b", 0, 0, 0.5], ["N", "8d", 0.2863, 0.25, 0.125]], "relaxed_in": "r²SCAN", "starting_structure": "a calculated one from the Alexandria database"}, "values": {"host_band_gap_eV": 1.6, "stable_charges": [1, 0], "transition_levels": [{"charges": "+1/0", "above_valence_band_eV": 1.59, "below_conduction_band_eV": 0.01, "kind": "shallow donor"}]}, "ground_state": {"method": "r²SCAN", "program": "our DFT code", "energy_above_hull_meV_per_atom": 33, "magnetic_order": "none"}, "notes_on_the_results": {"notes": ["VASP then ran DD-RSH-CAM on two of the defect's structures and on the perfect cell, with the atoms held. Those are the states that were stable in r²SCAN or might become so, and the hybrid hasn't tested any other charge. The valence-band top is the perfect cell's highest level, moved by r²SCAN's step from its k-point to the true top, and the gap of 1.6 eV is DD-RSH-CAM's by our DFT code. DD-RSH-CAM's share of exact exchange falls from 100% at short range to 14% at long range, which is the inverse of the crystal's electronic permittivity, and is half way between at 0.4 Å.", "As the Fermi level rises through the gap, the defect's charge goes from +1 to 0. (+1/0) is shallow: no deeper state of its electron was found, and a hydrogen-like model with a calculated band mass of 0.11 free-electron masses binds it by roughly 0.01 eV. No negative state was found to be stable in the gap.", "Counting from the valence-band top, the study from r²SCAN's energies, in HSE06's gap of 1.5 eV, has (+1/0) shallow, about 0.01 eV from the conduction-band bottom by a hydrogen-like model.", "At a charge of +1, it has 1 N at 1.04 Å.", "In DD-RSH-CAM some of the charge is in a band at a charge of 0, so that state is left out.", "These further numbers aren't settled. A state at a charge of 0 isn't counted, since some of the charge is in a band. If it is counted, then by DD-RSH-CAM's own states, at +1 and 0, (+1/0) lies 0.87 eV inside the conduction band. The energy of so spread an electron depends on the cell. At its one k-point, the perfect crystal's lowest empty level lies 1.35 eV above the conduction-band bottom, and the electron gains up to 0.27 eV by exchange with itself.", "The remaining notes are on the crystal's structure and ground state.", "At its size, the gap in r²SCAN is typically 20 to 40% too narrow, by our tests, and can be under half the real one."]}, "run_times": {"this_property": ["Our DFT code, r²SCAN DFPT permittivity and Born charges with their ground state (8 atoms, 400 k-points, further k-points of its own for the field's response): 96 s on 4 vCPUs (AMD EPYC 7R13).", "Our DFT code, RPA@r²SCAN dielectric matrix at one q-point with its ground state (8 atoms, 9 k-points, 956 empty bands, 150 eV screening cutoff): 20 s on 16 vCPUs (AMD EPYC).", "Our DFT code, DD-RSH-CAM single point (8 atoms, 147 k-points): 14 min on 16 vCPUs (AMD EPYC).", "Our DFT code, r²SCAN single point (8 atoms, 5×5×5 k-mesh): 7 s on 4 vCPUs (AMD EPYC).", "Our DFT code, HSE06 single point (8 atoms, 147 k-points): 8.5 min on 16 vCPUs (AMD EPYC).", "Our DFT code, r²SCAN single point with band energies (8 atoms, 6×6×6 k-mesh, bands at 4 k-points): 8 s on 4 vCPUs (AMD EPYC).", "Our DFT code, r²SCAN DFPT Γ-point phonons, permittivity and Born charges with their ground state (8 atoms, 400 k-points, further k-points of its own for the field's response): 30 s on 16 vCPUs (AMD EPYC).", "pydefect, finite-size charge corrections, 11 runs: 2 to 3 s each on 4 vCPUs (AMD EPYC), summing to 32 s.", "Its runs, timed or not, include those on the perfect crystal, and the semilocal search for the defect's structures."]}}